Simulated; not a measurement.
{"formula": "Sn5W8O22", "space_group": "P6_3/m", "property": "Bader charges", "method": {"name": "r²SCAN+U (U = 3 eV on W), with Bader's analysis of the density", "program": "our DFT code", "known_error": "In our tests on over 100 crystals, our DFT code's and VASP's mean charges of an element differed by 0.01 e in the median, and by about 0.3 e at most, in perchlorates, where our DFT code's match a calculation with all the electrons."}, "notes": ["Sites are numbered by element in the order of the structure's list, and are given only where an element's atoms differ by 0.05 e or more.", "A Bader charge is not an oxidation state: in a salt it's usually smaller, and in an alloy it also counts how the atoms share the space.", "Our own script averages the atoms' charges, and gives any maximum of the density on a bond between two like atoms of a non-metal or metalloid to those atoms.", "The values leave out spin–orbit coupling.", "The remaining notes are on the crystal's structure and ground state.", "A U works against bonds between atoms of Mo or W, and favours moments in their place. There are such bonds in this crystal, whose energy above the hull may therefore be much too high, unless the competing phases have them too.", "In our tests on oxides, the gap in r²SCAN with a U missed measured ones by 0.5 eV on average, and was about as often too wide as too narrow."], "structure": {"cell": {"a": 7.739, "c": 18.633}, "sites": [["Sn", "4f", "1/3", "2/3", 0.0682], ["Sn", "6h", 0.1156, 0.3107, 0.25], ["W", "4f", "1/3", "2/3", 0.6701], ["W", "12i", 0.056, 0.2226, 0.56], ["O", "2a", 0, 0, 0.25], ["O", "6h", 0.4662, 0.1658, 0.25], ["O", "12i", 0.0566, 0.2338, 0.1226], ["O", "12i", 0.1221, 0.4645, 0.6245], ["O", "12i", 0.134, 0.72, 0.003]], "relaxed_in": "r²SCAN+U (U = 3 eV on W)", "starting_structure": "a calculated one from the Open Quantum Materials Database"}, "values": {"mean_charges_e": {"Sn": 1.48, "W": 2.37, "O": -1.2}, "charges_of_unlike_sites_e": {"W1": 3.17, "W2": 2.1, "O1": -1.3, "O2": -1.28, "O3": -1.19, "O4": -1.12, "O5": -1.23}, "mean_basin_volumes_Å3": {"Sn": 23.4, "W": 10.1, "O": 13.0}}, "ground_state": {"method": "r²SCAN+U", "program": "our DFT code", "energy_above_hull_meV_per_atom": 27, "magnetic_order": "none"}, "run_times": {"this_property": ["Our DFT code, r²SCAN+U single point with Bader charges (70 atoms, 50 k-points): 58 s on 16 vCPUs (AMD EPYC)."]}}